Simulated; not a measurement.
{"formula": "Hf2ZrNi", "space_group": "P4/mmm", "property": "electric field gradients and quadrupole couplings", "method": {"name": "r²SCAN", "program": "our DFT code", "known_error": "In our tests on 74 crystals, 83 quadrupole couplings of various elements lay typically 10% from the measured ones, and within 25% four times in five, though small ones can be far off."}, "notes": ["The gradients are for atoms at rest. Vzz is the tensor's principal value of largest size. A coupling is the size of eQVzz/h, for the isotope's tabulated quadrupole moment Q (Stone, IAEA, INDC(NDS)-0833, 2021).", "Spin–orbit coupling is left out, which can move the gradients at and beside Hf. In our tests it moved some heavy elements' by next to nothing, and Bi's in Bi₂Se₃ by over half.", "The gradient at Ni is less sure than the known error says. In our repeats of gradients over 0.3 × 10²¹ V/m² that passed our other checks, our DFT code's and VASP's sizes differed by over a quarter at 17 of 48 sites of Ni and 12 of 44 of Ir, against 4% of all others."], "caution": "Some of these results are doubtful; see the notes after them.", "structure": {"cell": {"a": 3.188, "c": 7.494}, "sites": [["Hf", "2g", 0, 0, 0.2898], ["Zr", "1c", 0.5, 0.5, 0], ["Ni", "1d", 0.5, 0.5, 0.5]], "relaxed_in": "r²SCAN", "starting_structure": "a calculated one from the Alexandria database"}, "values": {"sites": {"Hf": {"Vzz_1e21_V_per_m2": 6.39, "asymmetry": 0.0, "Vzz_axis": "along c", "isotope": "177Hf", "quadrupole_coupling_size_MHz": 521, "highest_NQR_line_MHz": 112}, "Zr": {"Vzz_1e21_V_per_m2": 1.56, "asymmetry": 0.0, "isotope": "91Zr", "quadrupole_coupling_size_MHz": 6.62, "highest_NQR_line_MHz": 1.99}, "Ni": {"Vzz_1e21_V_per_m2": -0.85, "asymmetry": 0.0, "isotope": "61Ni", "quadrupole_coupling_size_MHz": 3.31, "highest_NQR_line_MHz": 1.66}}}, "ground_state": {"method": "r²SCAN", "program": "our DFT code", "energy_above_hull_meV_per_atom": 74, "magnetic_order": "none"}, "notes_on_the_results": {"notes": ["At Zr and Ni, a coarser mesh of k-points may change the gradient by up to a quarter, or by 0.04 × 10²¹ V/m² where it is small."]}, "run_times": {"this_property": ["Our DFT code, r²SCAN single point with electric field gradients (4 atoms, 12,960 k-points): 25 s on 16 vCPUs (Intel Xeon).", "Our DFT code, r²SCAN single point with electric field gradients (4 atoms, 5,054 k-points): 2.0 min on 4 vCPUs (Intel Xeon).", "Together these used 15 vCPU-minutes."]}}